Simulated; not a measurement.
{"formula": "Sr2AgSi", "space_group": "R3m", "property": "electric field gradients and quadrupole couplings", "method": {"name": "r²SCAN+rVV10", "program": "dft", "known_error": "In our tests on 74 crystals, none a known magnet or with a U, 83 quadrupole couplings lay typically 10% from the measured ones, but small ones can be far off, and in four salts with nearly degenerate d orbitals Fe's Mössbauer splittings were mostly 1.6 to 3 times too large."}, "notes": ["The gradients are for atoms at rest. Vzz is the tensor's principal value of largest size. A coupling is the size of eQVzz/h, for the isotope's tabulated quadrupole moment Q (Stone, IAEA, INDC(NDS)-0833, 2021). A site's number counts its element's sites in the structure's order.", "The gradients are those of the magnetic state, whose order, uneven filling of the orbitals or slight distortion can give a site a gradient or an asymmetry that the structure's symmetry forbids. Where it makes a site's atoms differ, the largest is given. An NQR line leaves out the hyperfine field of that order, which would split it."], "caution": "Some of these results are doubtful; see the notes after them.", "values": {"sites": {"Sr1": {"Vzz_1e21_V_per_m2": 0.0}, "Sr2": {"Vzz_1e21_V_per_m2": -0.04}, "Ag": {"Vzz_1e21_V_per_m2": 20.3, "asymmetry": 0.0}, "Si": {"Vzz_1e21_V_per_m2": 0.22, "asymmetry": 0.0}}}, "structure": {"cell": {"a": 4.473, "c": 23.773}, "sites": [["Sr", "3a", 0, 0, 0], ["Sr", "3a", 0, 0, 0.1693], ["Ag", "3a", 0, 0, 0.4177], ["Si", "3a", 0, 0, 0.7522]], "relaxed_in": "r²SCAN+rVV10", "starting_structure": "a calculated one from the Alexandria database"}, "ground_state": {"method": "r²SCAN+rVV10", "program": "dft", "energy_above_hull_meV_per_atom": 92, "magnetic_order": "ferromagnetic", "kind_of_order_is_decided_in_this_method": false}, "notes_on_the_results": {"notes": ["At Sr2, a coarser mesh of k-points changes the gradient by 30%.", "At Sr1, Vzz is under 0.005 in size, and is counted as zero.", "At Ag and Si, a coarser mesh of k-points may change the gradient by up to a quarter, or by 0.04 × 10²¹ V/m² where it is small.", "At Sr2 the asymmetry comes out as 0.00, with Vzz along c, and 87Sr's coupling and highest NQR line as 0.287 and 0.048 MHz. Only Vzz is given as a value, and it shows only that the gradient is near zero, since in a metal so small a one may be mostly the k-mesh's noise.", "The remaining notes are on the crystal's structure and ground state.", "The magnetic order is undecided, since no order with opposed spins was tried. DFT often gives a metal weak moments that the real one lacks, so this one's may not be real."]}, "run_times": {"this_property": ["r²SCAN+rVV10 single point with electric field gradients, 2 runs (4 atoms, spin-polarised): 76 s (2,916 k-points) and 4.5 min (8,000 k-points) on 16 vCPUs (Intel Xeon)."]}}